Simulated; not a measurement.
{"formula": "TiNbSb", "space_group": "I4/mmm", "property": "relaxed structure and formation energy", "method": {"name": "r²SCAN", "program": "dft", "known_error": "On compounds other than oxides and halides in our tests, it missed measured formation enthalpies by 0.06 eV per atom and volumes by 1.6% on average. Its competing phases and elements may have used any of our builds. Put on one zero, their energies agreed within 0.13 meV per atom in nine of ten, but about one magnetic run in fifty ended in another state."}, "notes": ["A learned potential took the relaxation's first steps, and DFT finished it. No distortion of lower symmetry was looked for, except any that an order of spins or orbitals brings, so the crystal may be unstable against one.", "The values with spin–orbit coupling rest on a further run, with no atom moved and the spins started along c. All the others leave it out.", "The hull is built from a list of measured and predicted phases of these elements, in the same method. Most of those were relaxed by a learned potential and then loosely by DFT, which in a few left the potential's cell as it was.", "In our tests the cohesive energies of 22 transition metals missed by 0.4 eV per atom on average, and a compound carries its elements' errors in proportion.", "The states at the Fermi level are averaged over about 0.1 eV.", "The formation energy is relative to ω-Ti (lower in r²SCAN than its usual form), bcc Nb and rhombohedral Sb.", "Our list of phases has no other structure of this formula, so none was compared."], "caution": "Some of these results are doubtful; see the notes after them.", "values": {"formation_energy_eV_per_atom": -0.466, "energy_above_hull_meV_per_atom": 15, "cohesive_energy_eV_per_atom": 5.02, "band_gap_eV": 0.0, "states_at_fermi_level_per_eV_per_atom": 0.6, "unenhanced_sommerfeld_coefficient_mJ_per_K2_per_mol_of_atoms": 1.41, "density_g_per_cm3": 7.4, "volume_Å3_per_atom": 19.64, "magnetic_order": "antiferromagnetic", "kind_of_order_is_decided_in_this_method": true, "net_moment_μB_per_formula_unit": 0.0, "formation_energy_with_spin_orbit_eV_per_atom": -0.465, "band_gap_with_spin_orbit_eV": 0.0, "states_at_fermi_level_with_spin_orbit_per_eV_per_atom": 0.6, "dimensions_of_bonding": 3, "is_polar": false, "nearest_neighbours_Å": {"Ti–Sb": 2.8, "Nb–Nb": 2.86}, "neighbours": {"Ti": "5 Sb (1 at 2.80 and 4 at 2.87 Å) and 4 Nb at 3.04 Å", "Nb": "4 Nb at 2.86 Å, 4 Sb at 2.93 Å and 4 Ti at 3.04 Å [cuboctahedron]", "Sb": "5 Ti (1 at 2.80 and 4 at 2.87 Å) and 4 Nb at 2.93 Å"}, "shortest_distances_of_other_pairs_Å": {"Ti–Ti": 3.9}, "lowest_mixture_of_other_formulas": [{"formula": "Ti3NbSb2", "space_group": "Immm", "share_of_atoms": 0.5, "formation_energy_eV_per_atom": -0.528, "structure_is_from": "our own calculations"}, {"formula": "Nb3Sb", "space_group": "Pm-3n", "share_of_atoms": 0.333, "formation_energy_eV_per_atom": -0.364, "structure_is_from": "the Materials Project"}, {"formula": "TiSb", "space_group": "P6_3/mmc", "share_of_atoms": 0.167, "formation_energy_eV_per_atom": -0.567, "structure_is_from": "the Materials Project"}], "energy_above_that_mixture_meV_per_atom": 15}, "structure": {"cell": {"a": 4.049, "c": 14.375}, "sites": [["Ti", "4e", 0, 0, 0.1579], ["Nb", "4c", 0, 0.5, 0], ["Sb", "4e", 0, 0, 0.3528]], "relaxed_in": "r²SCAN", "before_relaxation": {"source": "a guess, made by putting other elements into a known structure and scaling its cell", "space_group": "I4/mmm", "cell": {"a": 4.04, "c": 14.352}, "sites": [["Ti", "4e", 0, 0, 0.1572], ["Nb", "4c", 0, 0.5, 0], ["Sb", "4e", 0, 0, 0.352]]}}, "notes_on_the_results": {"notes": ["Only some starts reach its moments, and DFT often gives such a metal moments that the real one lacks, so this one's may not be real."]}, "run_times": {"relaxation_and_ground_state": ["The learned potential PET-MAD, first guess at the structure, which DFT may not use (6 atoms): 14 s on 4 vCPUs (AMD EPYC).", "r²SCAN single point, 14 runs: from 5 s (6 atoms, 288 k-points, light settings) to 33 s (12 atoms, 144 k-points, spin-polarised, light settings) on 4 vCPUs (AMD EPYC), summing to 3.9 min.", "r²SCAN single point, 3 runs (12 atoms, spin-polarised): from 10 s (144 k-points, light settings) to 20 s (400 k-points) on 16 vCPUs (AMD EPYC), summing to 40 s.", "r²SCAN relaxation, 5 runs (spin-polarised, 6 steps): from 10 s (6 atoms, 400 k-points) to 19 s (12 atoms, 160 k-points) on 16 vCPUs (AMD EPYC), summing to 64 s.", "r²SCAN single point with band energies (12 atoms, 400 k-points, bands at 173 k-points, spin-polarised): 42 s on 16 vCPUs (AMD EPYC).", "r²SCAN single point with density of states (12 atoms, 90 k-points, 720-point k-mesh for the density of states, spin-polarised): 21 s on 16 vCPUs (AMD EPYC).", "r²SCAN+SOC single point with density of states (12 atoms, 90 k-points, 720-point k-mesh for the density of states): 81 s on 16 vCPUs (AMD EPYC).", "Together these used 82 vCPU-minutes."]}}